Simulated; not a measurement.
{"formula": "ScMn2BC", "space_group": "Cmcm", "property": "relaxed structure and formation energy", "method": {"name": "r²SCAN", "program": "dft", "known_error": "On magnetic metals in our tests, it missed measured formation enthalpies by 0.08 eV per atom and volumes by 2% on average. Its competing phases and elements may have used any of our builds. Put on one zero, their energies agreed within 0.13 meV per atom in nine of ten, but about one magnetic run in fifty ended in another state."}, "notes": ["A learned potential took the relaxation's first steps, and DFT finished it. No distortion of lower symmetry was looked for, except any that an order of spins or orbitals brings, so the crystal may be unstable against one.", "The hull is built from a list of measured and predicted phases of these elements, in the same method. Most of those were relaxed by a learned potential and then loosely by DFT, which in a few left the potential's cell as it was.", "In our tests the cohesive energies of 22 transition metals missed by 0.4 eV per atom on average, and a compound carries its elements' errors in proportion.", "The states at the Fermi level are averaged over about 0.1 eV.", "Our list of phases has no other structure of this formula, so none was compared.", "r²SCAN can give a metal moments that are too large, or that the real one lacks, and can choose the wrong order."], "caution": "Some of these results are doubtful; see the notes after them.", "values": {"formation_energy_eV_per_atom": -0.408, "energy_above_hull_meV_per_atom": 43, "cohesive_energy_eV_per_atom": 5.27, "band_gap_eV": 0.0, "states_at_fermi_level_per_eV_per_atom": 0.41, "unenhanced_sommerfeld_coefficient_mJ_per_K2_per_mol_of_atoms": 0.97, "density_g_per_cm3": 5.42, "volume_Å3_per_atom": 10.88, "magnetic_order": "antiferromagnetic", "kind_of_order_is_decided_in_this_method": false, "net_moment_μB_per_formula_unit": 0.0, "dimensions_of_bonding": 3, "is_polar": false, "nearest_neighbours_Å": {"Mn–C": 1.82, "Mn–B": 2.14, "Sc–C": 2.36}, "neighbours": {"Sc": "4 C at 2.36 Å, 3 B (2 at 2.77 and 1 at 2.81 Å), 10 Mn (4 at 2.96, 4 at 3.00 and 2 at 3.10 Å) and 4 Sc (2 at 3.29 and 2 at 3.39 Å)", "Mn": "1 C at 1.82 Å, 3 B (2 at 2.14 and 1 at 2.23 Å), 3 Mn (2 at 2.36 and 1 at 2.46 Å) and 5 Sc (2 at 2.96, 2 at 3.00 and 1 at 3.10 Å) [MnCB₃ tetrahedron, uneven bonds, angles 100 to 115°]", "B": "6 Mn (4 at 2.14 and 2 at 2.23 Å) and 3 Sc (2 at 2.77 and 1 at 2.81 Å)", "C": "2 Mn at 1.82 Å (180° apart) and 4 Sc at 2.36 Å"}, "lowest_mixture_of_other_formulas": [{"formula": "Sc3MnC4", "space_group": "Immm", "share_of_atoms": 0.4, "formation_energy_eV_per_atom": -0.554, "structure_is_by_analogy": true}, {"formula": "Mn", "share_of_atoms": 0.25}, {"formula": "MnB", "space_group": "Pnma", "share_of_atoms": 0.2, "formation_energy_eV_per_atom": -0.468, "structure_is_from": "the Materials Project"}, {"formula": "ScB2", "space_group": "P6/mmm", "share_of_atoms": 0.15, "formation_energy_eV_per_atom": -0.903, "structure_is_from": "the Materials Project"}], "energy_above_that_mixture_meV_per_atom": 43}, "structure": {"cell": {"a": 3.287, "b": 10.073, "c": 6.575}, "sites": [["Sc", "4c", 0, 0.4586, 0.25], ["Mn", "8f", 0, 0.1764, 0.0627], ["B", "4c", 0, 0.7373, 0.25], ["C", "4a", 0, 0, 0]], "relaxed_in": "r²SCAN", "before_relaxation": {"source": "a calculated one from the Alexandria database", "space_group": "Cmcm", "cell": {"a": 3.342, "b": 9.866, "c": 6.498}, "sites": [["Sc", "4c", 0, 0.4595, 0.25], ["Mn", "8f", 0, 0.1795, 0.0628], ["B", "4c", 0, 0.7365, 0.25], ["C", "4a", 0, 0, 0]]}}, "notes_on_the_results": {"notes": ["Through its 4 C, Sc shares edges with 4 Sc, and corners with 4 Sc (Sc–C–Sc 180°). That count leaves out Mn and B.", "The formation energy is relative to hcp Sc (ferromagnetic in r²SCAN, unlike the real metal; the moments lower that metal by about 40 meV per Sc atom), antiferromagnetic δ-Mn (lower in r²SCAN than its usual form), α-rhombohedral B and graphite.", "The relaxed crystal is itself among the listed phases, one from Alexandria.", "The magnetic order is undecided, since the lowest states are too close to rank with confidence."]}, "run_times": {"relaxation_and_ground_state": ["The learned potential PET-OMat, first guess at the structure, which DFT may not use (10 atoms): 8 s on 4 vCPUs (Intel Xeon).", "r²SCAN single point, 22 runs: from 8 s (10 atoms, 400 k-points, light settings) to 1.7 min (20 atoms, 200 k-points, spin-polarised, light settings) on 4 vCPUs, summing to 15 min.", "r²SCAN single point, 2 runs (20 atoms, 200 k-points, spin-polarised, light settings): 10 to 13 s each on 16 vCPUs.", "r²SCAN relaxation, 3 runs (10 atoms, spin-polarised): from 42 s (400 k-points, 9 steps) to 97 s (400 k-points, 7 steps) on 4 vCPUs (Intel Xeon), summing to 3.8 min.", "r²SCAN relaxation, 2 runs (spin-polarised): 34 s (20 atoms, 180 k-points, 7 steps) and 52 s (10 atoms, 400 k-points, 9 steps) on 16 vCPUs.", "r²SCAN relaxation (20 atoms, 180 k-points, spin-polarised, 6 steps): 4 s on one H100 GPU.", "r²SCAN single point with band energies (10 atoms, 864 k-points, bands at 333 k-points, spin-polarised): 29 s on 16 vCPUs (AMD EPYC).", "Together these used 1.8 vCPU-hours and 4 s of an H100."]}}